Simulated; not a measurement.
{"formula": "CuInS2", "space_group": "I-42d", "property": "Seebeck coefficient against doping and temperature", "of": {"carriers": "electrons"}, "method": {"name": "Boltzmann equation at a constant relaxation time, on HSE06's bands with spin–orbit coupling, as our own script fitted them to its levels and r²SCAN's", "program": "The DFT code and BoltzTraP2 26.3.1", "known_error": "In our tests on 16 doped crystals with gaps under 1 eV in r²SCAN, it missed 66 measured coefficients by 20 μV/K in the median, and nine in ten by under 70."}, "notes": ["BoltzTraP2 interpolated the bands from 187 k-points that symmetry leaves distinct, and misses further points near the edges by about 1 meV.", "Each mass is that of one parabolic band with as many electrons and the same conductivity or Seebeck coefficient.", "The values without an axis are for grains of all orientations side by side.", "While one sign of carrier conducts, the coefficient depends on how the relaxation time changes with energy, and not on its length. The second set of values has scattering in proportion to the density of states, which in doped crystals missed measurements by more, nearly always falling short, and sometimes had the wrong sign.", "The highest power factor is sought among the dopings of 10¹⁷ to 10²¹ per cm³ that give the coefficient the carriers' own sign, and leave the Fermi level within 0.5 eV of the gap.", "Doping only moves the Fermi level in the static crystal's bands, which is crude at 10²¹ per cm³. Phonon drag and polarons are left out, and whether the crystal can be so doped or so heated isn't calculated.", "The remaining notes are on the crystal's structure and ground state.", "r²SCAN puts Cu's and Ag's filled d levels too high, so such a compound's gap is typically 0.6 to 1.1 eV too narrow, and can close."], "caution": "Some of these results are doubtful; see the notes after them.", "structure": {"cell": {"a": 5.522, "c": 11.131}, "sites": [["Cu", "4a", 0, 0, 0], ["In", "4b", 0, 0, 0.5], ["S", "8d", 0.2217, 0.25, 0.125]], "relaxed_in": "r²SCAN", "starting_structure": "a measured one from the Crystallography Open Database"}, "values": {"net_doping_per_cm3": [1e+18, 1e+19, 1e+20, 1e+21], "seebeck_coefficient_microvolt_per_K": {"300 K": [-250, -93, -27, null], "600 K": [-343, -163, -53, null], "900 K": [-401, -214, -79, null]}, "seebeck_coefficient_with_scattering_by_density_of_states_microvolt_per_K": {"300 K": [-198, -54, -6, null], "600 K": [-283, -108, -13, null], "900 K": [-336, -150, -25, null]}, "seebeck_coefficient_by_axis_microvolt_per_K": {"a": {"300 K": [-250, -93, -27, null], "600 K": [-343, -163, -53, null], "900 K": [-401, -214, -79, null]}, "c": {"300 K": [-250, -93, -26, null], "600 K": [-343, -163, -53, null], "900 K": [-401, -214, -78, null]}}, "conductivity_over_relaxation_time_1e18_per_ohm_m_s": {"300 K": [0.18, 1.6, 11, null], "600 K": [0.16, 1.5, 11, null], "900 K": [0.15, 1.4, 10, null]}, "conductivity_over_relaxation_time_by_axis_1e18_per_ohm_m_s": {"a": {"300 K": [0.18, 1.7, 11, null], "600 K": [0.17, 1.6, 11, null], "900 K": [0.15, 1.4, 11, null]}, "c": {"300 K": [0.17, 1.5, 10, null], "600 K": [0.15, 1.4, 10, null], "900 K": [0.14, 1.3, 9.8, null]}}, "undoped_seebeck_coefficient_microvolt_per_K": {"900 K": -410}, "undoped_seebeck_coefficient_with_scattering_by_density_of_states_microvolt_per_K": {"900 K": -636}, "undoped_seebeck_coefficient_by_axis_microvolt_per_K": {"a": {"900 K": -419}, "c": {"900 K": -390}}, "undoped_conductivity_over_relaxation_time_1e18_per_ohm_m_s": {"900 K": 0.005}, "undoped_conductivity_over_relaxation_time_by_axis_1e18_per_ohm_m_s": {"a": {"900 K": 0.0051}, "c": {"900 K": 0.0047}}, "undoped_carriers_of_each_sign_per_cm3": {"900 K": 2.8e+16}, "fermi_level_above_the_conduction_band_bottom_eV": {"300 K": [0.0, 0.1, 0.4, null], "600 K": [-0.07, 0.08, 0.39, null], "900 K": [-0.17, 0.03, 0.37, null]}, "conductivity_mass_in_electron_masses": {"300 K": [0.16, 0.17, 0.26, null], "600 K": [0.18, 0.19, 0.26, null], "900 K": [0.19, 0.2, 0.27, null]}, "seebeck_mass_in_electron_masses": {"300 K": [0.15, 0.15, 0.19, null], "600 K": [0.15, 0.16, 0.19, null], "900 K": [0.16, 0.17, 0.2, null]}, "highest_power_factor_over_relaxation_time_1e10_W_per_m_K2_s": {"300 K": 1.5, "600 K": 4.1, "900 K": 7.3}, "doping_at_that_power_factor_per_cm3": {"300 K": 5e+18, "600 K": 2e+19, "900 K": 3e+19}, "seebeck_coefficient_at_that_power_factor_microvolt_per_K": {"300 K": -135, "600 K": -133, "900 K": -135}, "gap_of_these_bands_eV": 1.19}, "ground_state": {"method": "r²SCAN", "program": "dft", "energy_above_hull_meV_per_atom": 0, "magnetic_order": "none"}, "notes_on_the_results": {"notes": ["The bands are r²SCAN's, corrected by a fit to HSE06's own levels at 44 k-points. Near the edges the fit misses a point that is left out of it by about 4 meV, on average.", "The bands have a gap of 1.19 eV, against a gap of 0.33 eV in r²SCAN with spin–orbit coupling.", "Within 0.3 eV of their bottom, the conduction bands have minima at Γ (one valley).", "The undoped values hang on the gap, and the coefficient above all on the assumption that electrons and holes have the same relaxation time. At 900 K they hold only for a perfect crystal, since a real one's defects can outnumber so few carriers. At 300 and 600 K the gap is too wide for the sums to give them.", "A null Seebeck coefficient at one doping is where the Fermi level would lie over 0.5 eV beyond the gap, which wasn't calculated."]}, "run_times": {"this_property": ["r²SCAN+SOC single point with band energies, 6 runs (8 atoms, 147 k-points): from 10 s (bands at 12 k-points) to 21 s (bands at 72 k-points) on 16 vCPUs (AMD EPYC), summing to 96 s.", "r²SCAN+SOC single point with band energies (8 atoms, 147 k-points, bands at 2 k-points): 20 s on 4 vCPUs (AMD EPYC).", "Gaussian-process model of a hybrid's correction to the bands, 3 runs: 2 s each on 4 vCPUs (AMD EPYC), summing to 6 s.", "HSE06+SOC single point with band energies, 2 runs (8 atoms, 3×3×3 k-mesh, light settings): 1.9 min (bands at 17 k-points) and 2.4 min (bands at 21 k-points) on 16 vCPUs (AMD EPYC).", "BoltzTraP2, band interpolation and Boltzmann transport (8 atoms, 10 bands, 187 irreducible k-points): 8 s on 4 vCPUs (AMD EPYC).", "BoltzTraP2, band interpolation and search for valleys (8 atoms, 10 bands, 187 irreducible k-points): 8 s on 4 vCPUs (AMD EPYC).", "Together these used 97 vCPU-minutes."]}}